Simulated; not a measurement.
{"formula": "YSc5Au6", "space_group": "Immm", "property": "orbital make-up of the electronic states", "method": {"name": "r²SCAN, with Löwdin's projections of the states", "program": "our DFT code", "known_error": "In our tests on 61 crystals, our DFT code and VASP agreed within 0.05 eV on a centre and 1 point on a share nine times in ten, but another choice of orbitals often changes a share by 10 to 60% of itself, and typically moves a centre by 0.1 eV, or by 0.3 for an early metal's d and 0.7 for a metal's p."}, "notes": ["Our DFT code projects the states on free atoms' orbitals, made orthogonal by Löwdin's method, and our own script averages over energy, so counts and shares are approximate.", "A shell's centre is the mean energy of the middle 80% of its filled states, over all its element's atoms, and its marks are the means around their 10% and 90% points. Its count includes its share of the bonds, so a formally empty shell has one too.", "Energies are from the Fermi level, and states are counted down to −12 eV, or −17 for Y 4d and Sc 3d. A shell may have gaps between its marks, so its centre is a mean and needn't be a level. Weight in a distant band can pull a mark far out, and the centre too.", "Densities of states are of both spins, and are converged to about 5%, except beside narrow peaks and in dips. Those at the Fermi level are averaged over about 0.1 eV, so beside a steep edge they take in its tail.", "The rest of the states lies in shells that aren't named, such as most elements' outer s, or in no orbital, as between the atoms. Most metals' empty p shells aren't projected on, so their neighbours' counts and shares take in part of that weight.", "The d shells of Y and Sc are wide enough to take in part of the neighbours' states, so their weight in the filled states and at the Fermi level can be too high.", "These states are calculated without spin–orbit coupling, which would split Au 5d."], "values": {"filled_shells": {"Y 4d": {"electrons_per_atom": 2.3, "centre_eV": -2.68, "lower_mark_eV": -5.9, "upper_mark_eV": -0.3}, "Sc 3d": {"electrons_per_atom": 1.8, "centre_eV": -2.4, "lower_mark_eV": -5.8, "upper_mark_eV": -0.2}, "Au 5d": {"electrons_per_atom": 9.6, "centre_eV": -5.17, "lower_mark_eV": -6.0, "upper_mark_eV": -4.1}}, "states_at_the_fermi_level_per_eV_per_atom": 0.63, "mean_states_per_eV_per_atom_in_ranges_from_the_fermi_level": {"−1.5 to 0 eV": 0.56, "−0.3 to 0 eV": 0.6, "0 to 0.3 eV": 0.64, "0 to 1.5 eV": 1.09}, "shares_at_the_fermi_level_percent": {"Sc 3d": 52, "Y 4d": 10, "Au 5d": 7, "the rest": 30}, "states_at_the_fermi_level_per_eV_per_atom_of_its_element": {"Y 4d": 0.8, "Sc 3d": 0.8, "Au 5d": 0.09}}, "structure": {"cell": {"a": 4.819, "b": 6.889, "c": 14.44}, "sites": [["Y", "2a", 0, 0, 0], ["Sc", "2d", 0.5, 0, 0.5], ["Sc", "4i", 0, 0, 0.3307], ["Sc", "4j", 0.5, 0, 0.1638], ["Au", "4h", 0, 0.2275, 0.5], ["Au", "8l", 0, 0.2637, 0.1725]], "relaxed_in": "r²SCAN", "starting_structure": "a calculated one from the Alexandria database"}, "ground_state": {"method": "r²SCAN", "program": "our DFT code", "energy_above_hull_meV_per_atom": 19, "magnetic_order": "none"}, "notes_on_the_results": {"notes": ["Within 1.5 eV of the Fermi level the density of states, per eV and atom and averaged over about 0.1 eV, is highest (1.61) at +0.75 eV. Within 1.5 eV of the Fermi level it is lowest (0.30) at the lower end of that range."]}, "run_times": {"this_property": ["Our DFT code, r²SCAN single point with density of states (12 atoms, 8×8×8 k-mesh, 14×14×14 k-mesh for the density of states): 75 s on 16 vCPUs (AMD EPYC)."]}}